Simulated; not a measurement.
{"series": "On CoCl₂(10-14) with one added CoCl₂ unit, HL hands one L to one Co atom, and leaves with one of the surface's halogen atoms", "what_changes": "the ligand L", "about": "These values are gathered from the members' own records, and the series may have further members that aren't given here. A pair of members is compared in the methods that have both. The methods disagree on it if two put it in opposite orders, each by more than any stated margin, and it's otherwise too close to tell if one is within that margin. Signs are counted likewise. A percentage is null where the mean size is within the margin. Agreement between methods doesn't show that they're right.", "quantities": [{"quantity": "the barrier from the lowest earlier minimum on the surface to the saddle, in eV", "methods_and_checks": ["A model of a step in thermal atomic layer etching. Materials and reagents are varied systematically, so this pair needn't be a known or workable etch. A star marks what is bound to the surface. Each gas is the one written molecule, though some would condense or form dimers, as those of Al and Ga do strongly. Plane-wave PAW DFT on slabs in the DFT code, with no zero-point terms. A learned potential proposed the structures, r²SCAN+rVV10 converged them, and any other method is a single point on those. This sort missed our check against the temperatures at which chlorosilanes begin to exchange Cl for F on fluoride powders, which tests only an order. Over 14 cases, the path's highest point over the free reagent in r²SCAN+rVV10 put 16 of 22 like pairs (73%) in the measured order, where the mark was 75% and chance gives 50%. No other reagent or sort of surface was tested. Si(CH₃)₄, which doesn't react, lay above SiCl₄ on 5 of the 5 fluorides that have both values, where the mark was 5 of 6. No single step's measured barrier was found. RPBE has no dispersion term, so can put a state that dispersion binds, as it does a large adsorbed molecule, far too high. The methods' agreement is therefore also counted without it. A search with twice the effort and another seed led DFT to a highest saddle or a product over 0.1 eV lower in 8 of 28 repeated cases (by up to 1.19 eV), and to another sort of outcome in 3. On bare oxides alone, it found a lower one in 4 of 7. "], "members": [{"member": "HCOO", "note": "No reliable value was found."}, {"member": "Me₂amd", "note": "Cl* + H(Me₂amd) → Me₂amd* + HCl. Me₂amd is N,N'-dimethylacetamidinate. H goes to a terminal Cl of the same Co atom. In r²SCAN+rVV10 this path's own products lie 0.1 eV above the saddle. Its starting surface lies 0.1 eV above its lowest form. HSE06-D3(BJ) is less sure here.", "r²SCAN+rVV10": 1.67, "HSE06-D3(BJ)": 1.72, "rev-vdW-DF2": 1.56, "RPBE": 1.52}, {"member": "acac", "note": "Cl* + Hacac → acac* + HCl. acac is acetylacetonate. H goes to a terminal Cl of the same Co atom. No path was converged up to one of its minima, so a higher saddle may lie there. Its starting surface lies 0.1 eV above its lowest form. HSE06-D3(BJ) is less sure here. Its own record lists a doubt.", "r²SCAN+rVV10": 0.72, "HSE06-D3(BJ)": 0.78, "rev-vdW-DF2": 0.83, "RPBE": 0.81}, {"member": "hfac", "note": "Cl* + Hhfac → hfac* + HCl. hfac is hexafluoroacetylacetonate. H goes to a terminal Cl of the same Co atom. No path was converged up to one of its minima, so a higher saddle may lie there. Its starting surface lies 0.1 eV above its lowest form. HSE06-D3(BJ) is less sure here. Its own record lists a doubt.", "r²SCAN+rVV10": 0.64, "HSE06-D3(BJ)": 0.61, "rev-vdW-DF2": 0.66, "RPBE": 0.29}], "agreement": {"margin": 0.03, "all methods but RPBE": {"on_each_member's_sign": {"agree": 3, "disagree": 0}, "on_each_pair's_order": {"agree": 3, "disagree": 0}}, "all methods": {"on_each_member's_sign": {"agree": 3, "disagree": 0}, "on_each_pair's_order": {"agree": 3, "disagree": 0}}, "HSE06-D3(BJ) against r²SCAN+rVV10": {"on_each_member's_sign": {"agree": 3, "disagree": 0}, "on_each_pair's_order": {"agree": 3, "disagree": 0}, "mean_difference": 0.0267, "mean_absolute_difference_as_percent_of_the_mean_size": 4.6, "mean_absolute_difference_in_changes_between_members_as_percent_of_their_mean_size": 8.7}, "rev-vdW-DF2 against r²SCAN+rVV10": {"on_each_member's_sign": {"agree": 3, "disagree": 0}, "on_each_pair's_order": {"agree": 3, "disagree": 0}, "mean_difference": 0.00667, "mean_absolute_difference_as_percent_of_the_mean_size": 7.9, "mean_absolute_difference_in_changes_between_members_as_percent_of_their_mean_size": 21.4}, "RPBE against r²SCAN+rVV10": {"on_each_member's_sign": {"agree": 3, "disagree": 0}, "on_each_pair's_order": {"agree": 3, "disagree": 0}, "mean_difference": -0.137, "mean_absolute_difference_as_percent_of_the_mean_size": 19.5, "mean_absolute_difference_in_changes_between_members_as_percent_of_their_mean_size": 42.7}}}, {"quantity": "the largest rise on the whole way from the reactants to the products, any desorption included, in eV", "methods_and_checks": ["A model of a step in thermal atomic layer etching. Materials and reagents are varied systematically, so this pair needn't be a known or workable etch. A star marks what is bound to the surface. Each gas is the one written molecule, though some would condense or form dimers, as those of Al and Ga do strongly. Plane-wave PAW DFT on slabs in the DFT code, with no zero-point terms. A learned potential proposed the structures, r²SCAN+rVV10 converged them, and any other method is a single point on those. This sort missed our check against the temperatures at which chlorosilanes begin to exchange Cl for F on fluoride powders, which tests only an order. Over 14 cases, the path's highest point over the free reagent in r²SCAN+rVV10 put 16 of 22 like pairs (73%) in the measured order, where the mark was 75% and chance gives 50%. No other reagent or sort of surface was tested. Si(CH₃)₄, which doesn't react, lay above SiCl₄ on 5 of the 5 fluorides that have both values, where the mark was 5 of 6. No single step's measured barrier was found. RPBE has no dispersion term, so can put a state that dispersion binds, as it does a large adsorbed molecule, far too high. The methods' agreement is therefore also counted without it. A search with twice the effort and another seed led DFT to a highest saddle or a product over 0.1 eV lower in 8 of 28 repeated cases (by up to 1.19 eV), and to another sort of outcome in 3. On bare oxides alone, it found a lower one in 4 of 7. "], "members": [{"member": "HCOO", "note": "Cl* + HCOOH → HCOO* + HCl. H goes to a terminal Cl of the same Co atom. In r²SCAN+rVV10 this path's own products lie 0.2 eV above the saddle. Its rise runs up to a product that has a lower form."}, {"member": "Me₂amd", "note": "Cl* + H(Me₂amd) → Me₂amd* + HCl. Me₂amd is N,N'-dimethylacetamidinate. H goes to a terminal Cl of the same Co atom. In r²SCAN+rVV10 this path's own products lie 0.1 eV above the saddle. Its starting surface lies 0.1 eV above its lowest form. HSE06-D3(BJ) is less sure here.", "r²SCAN+rVV10": 1.8, "HSE06-D3(BJ)": 1.91, "rev-vdW-DF2": 1.56, "RPBE": 1.52}, {"member": "acac", "note": "Cl* + Hacac → acac* + HCl. acac is acetylacetonate. H goes to a terminal Cl of the same Co atom. No path was converged up to one of its minima, so a higher saddle may lie there. Its starting surface lies 0.1 eV above its lowest form. HSE06-D3(BJ) is less sure here. Its own record lists a doubt.", "r²SCAN+rVV10": 0.77, "HSE06-D3(BJ)": 0.84, "rev-vdW-DF2": 0.83, "RPBE": 0.81}, {"member": "hfac", "note": "Cl* + Hhfac → hfac* + HCl. hfac is hexafluoroacetylacetonate. H goes to a terminal Cl of the same Co atom. No path was converged up to one of its minima, so a higher saddle may lie there. Its starting surface lies 0.1 eV above its lowest form. HSE06-D3(BJ) is less sure here. Its own record lists a doubt.", "r²SCAN+rVV10": 0.64, "HSE06-D3(BJ)": 0.61, "rev-vdW-DF2": 0.66, "RPBE": 0.48}], "agreement": {"margin": 0.03, "all methods but RPBE": {"on_each_member's_sign": {"agree": 3, "disagree": 0}, "on_each_pair's_order": {"agree": 3, "disagree": 0}}, "all methods": {"on_each_member's_sign": {"agree": 3, "disagree": 0}, "on_each_pair's_order": {"agree": 3, "disagree": 0}}, "HSE06-D3(BJ) against r²SCAN+rVV10": {"on_each_member's_sign": {"agree": 3, "disagree": 0}, "on_each_pair's_order": {"agree": 3, "disagree": 0}, "mean_difference": 0.05, "mean_absolute_difference_as_percent_of_the_mean_size": 6.5, "mean_absolute_difference_in_changes_between_members_as_percent_of_their_mean_size": 12.1}, "rev-vdW-DF2 against r²SCAN+rVV10": {"on_each_member's_sign": {"agree": 3, "disagree": 0}, "on_each_pair's_order": {"agree": 3, "disagree": 0}, "mean_difference": -0.0533, "mean_absolute_difference_as_percent_of_the_mean_size": 10.0, "mean_absolute_difference_in_changes_between_members_as_percent_of_their_mean_size": 25.9}, "RPBE against r²SCAN+rVV10": {"on_each_member's_sign": {"agree": 3, "disagree": 0}, "on_each_pair's_order": {"agree": 3, "disagree": 0}, "mean_difference": -0.133, "mean_absolute_difference_as_percent_of_the_mean_size": 15.0, "mean_absolute_difference_in_changes_between_members_as_percent_of_their_mean_size": 27.6}}}, {"quantity": "the saddle's energy from the gas, in eV", "methods_and_checks": ["A model of a step in thermal atomic layer etching. Materials and reagents are varied systematically, so this pair needn't be a known or workable etch. A star marks what is bound to the surface. Each gas is the one written molecule, though some would condense or form dimers, as those of Al and Ga do strongly. Plane-wave PAW DFT on slabs in the DFT code, with no zero-point terms. A learned potential proposed the structures, r²SCAN+rVV10 converged them, and any other method is a single point on those. This sort missed our check against the temperatures at which chlorosilanes begin to exchange Cl for F on fluoride powders, which tests only an order. Over 14 cases, the path's highest point over the free reagent in r²SCAN+rVV10 put 16 of 22 like pairs (73%) in the measured order, where the mark was 75% and chance gives 50%. No other reagent or sort of surface was tested. Si(CH₃)₄, which doesn't react, lay above SiCl₄ on 5 of the 5 fluorides that have both values, where the mark was 5 of 6. No single step's measured barrier was found. RPBE has no dispersion term, so can put a state that dispersion binds, as it does a large adsorbed molecule, far too high. The methods' agreement is therefore also counted without it. A search with twice the effort and another seed led DFT to a highest saddle or a product over 0.1 eV lower in 8 of 28 repeated cases (by up to 1.19 eV), and to another sort of outcome in 3. On bare oxides alone, it found a lower one in 4 of 7. "], "members": [{"member": "HCOO", "note": "No reliable value was found."}, {"member": "Me₂amd", "note": "Cl* + H(Me₂amd) → Me₂amd* + HCl. Me₂amd is N,N'-dimethylacetamidinate. H goes to a terminal Cl of the same Co atom. In r²SCAN+rVV10 this path's own products lie 0.1 eV above the saddle. Its starting surface lies 0.1 eV above its lowest form. HSE06-D3(BJ) is less sure here.", "r²SCAN+rVV10": -0.63, "HSE06-D3(BJ)": -0.49, "rev-vdW-DF2": -0.47, "RPBE": 0.61}, {"member": "acac", "note": "Cl* + Hacac → acac* + HCl. acac is acetylacetonate. H goes to a terminal Cl of the same Co atom. No path was converged up to one of its minima, so a higher saddle may lie there. Its starting surface lies 0.1 eV above its lowest form. HSE06-D3(BJ) is less sure here. Its own record lists a doubt.", "r²SCAN+rVV10": -0.83, "HSE06-D3(BJ)": -0.67, "rev-vdW-DF2": -0.47, "RPBE": 0.39}, {"member": "hfac", "note": "Cl* + Hhfac → hfac* + HCl. hfac is hexafluoroacetylacetonate. H goes to a terminal Cl of the same Co atom. No path was converged up to one of its minima, so a higher saddle may lie there. Its starting surface lies 0.1 eV above its lowest form. HSE06-D3(BJ) is less sure here. Its own record lists a doubt.", "r²SCAN+rVV10": -0.55, "HSE06-D3(BJ)": -0.34, "rev-vdW-DF2": -0.21, "RPBE": 0.48}], "agreement": {"margin": 0.03, "all methods but RPBE": {"on_each_member's_sign": {"agree": 3, "disagree": 0}, "on_each_pair's_order": {"agree": 2, "disagree": 0, "too_close_to_tell": 1}}, "all methods": {"on_each_member's_sign": {"agree": 0, "disagree": 3}, "on_each_pair's_order": {"agree": 1, "disagree": 1, "too_close_to_tell": 1}}, "HSE06-D3(BJ) against r²SCAN+rVV10": {"on_each_member's_sign": {"agree": 3, "disagree": 0}, "on_each_pair's_order": {"agree": 3, "disagree": 0}, "mean_difference": 0.17, "mean_absolute_difference_as_percent_of_the_mean_size": 25.4, "mean_absolute_difference_in_changes_between_members_as_percent_of_their_mean_size": 25.0}, "rev-vdW-DF2 against r²SCAN+rVV10": {"on_each_member's_sign": {"agree": 3, "disagree": 0}, "on_each_pair's_order": {"agree": 2, "disagree": 0, "too_close_to_tell": 1}, "mean_difference": 0.287, "mean_absolute_difference_as_percent_of_the_mean_size": 42.8, "mean_absolute_difference_in_changes_between_members_as_percent_of_their_mean_size": 71.4}, "RPBE against r²SCAN+rVV10": {"on_each_member's_sign": {"agree": 0, "disagree": 3}, "on_each_pair's_order": {"agree": 2, "disagree": 1}, "mean_difference": 1.16, "mean_absolute_difference_as_percent_of_the_mean_size": 173.6, "mean_absolute_difference_in_changes_between_members_as_percent_of_their_mean_size": 75.0}}}, {"quantity": "the adsorption energy, in eV", "methods_and_checks": ["A model of a step in thermal atomic layer etching. Materials and reagents are varied systematically, so this pair needn't be a known or workable etch. A star marks what is bound to the surface. Each gas is the one written molecule, though some would condense or form dimers, as those of Al and Ga do strongly. Plane-wave PAW DFT on slabs in the DFT code, with no zero-point terms. A learned potential proposed the structures, r²SCAN+rVV10 converged them, and any other method is a single point on those. This sort missed our check against the temperatures at which chlorosilanes begin to exchange Cl for F on fluoride powders, which tests only an order. Over 14 cases, the path's highest point over the free reagent in r²SCAN+rVV10 put 16 of 22 like pairs (73%) in the measured order, where the mark was 75% and chance gives 50%. No other reagent or sort of surface was tested. Si(CH₃)₄, which doesn't react, lay above SiCl₄ on 5 of the 5 fluorides that have both values, where the mark was 5 of 6. No single step's measured barrier was found. RPBE has no dispersion term, so can put a state that dispersion binds, as it does a large adsorbed molecule, far too high. The methods' agreement is therefore also counted without it. A search with twice the effort and another seed led DFT to a highest saddle or a product over 0.1 eV lower in 8 of 28 repeated cases (by up to 1.19 eV), and to another sort of outcome in 3. On bare oxides alone, it found a lower one in 4 of 7. "], "members": [{"member": "HCOO", "note": "Cl* + HCOOH → HCOO* + HCl. Its starting surface lies 0.1 eV above its lowest form. HSE06-D3(BJ) is less sure here. Its own record lists a doubt.", "r²SCAN+rVV10": -1.42, "HSE06-D3(BJ)": -1.27, "rev-vdW-DF2": -1.11, "RPBE": -0.63}, {"member": "Me₂amd", "note": "Cl* + H(Me₂amd) → Me₂amd* + HCl. Me₂amd is N,N'-dimethylacetamidinate. Its starting surface lies 0.1 eV above its lowest form. HSE06-D3(BJ) is less sure here.", "r²SCAN+rVV10": -2.3, "HSE06-D3(BJ)": -2.2, "rev-vdW-DF2": -2.03, "RPBE": -0.9}, {"member": "acac", "note": "Cl* + Hacac → acac* + HCl. acac is acetylacetonate. Its starting surface lies 0.1 eV above its lowest form. HSE06-D3(BJ) is less sure here. Its own record lists a doubt.", "r²SCAN+rVV10": -1.55, "HSE06-D3(BJ)": -1.45, "rev-vdW-DF2": -1.29, "RPBE": -0.42}, {"member": "hfac", "note": "Cl* + Hhfac → hfac* + HCl. hfac is hexafluoroacetylacetonate. Its starting surface lies 0.1 eV above its lowest form. HSE06-D3(BJ) is less sure here. Its own record lists a doubt.", "r²SCAN+rVV10": -1.19, "HSE06-D3(BJ)": -0.94, "rev-vdW-DF2": -0.87, "RPBE": 0.2}], "agreement": {"margin": 0.03, "all methods but RPBE": {"on_each_member's_sign": {"agree": 4, "disagree": 0}, "on_each_pair's_order": {"agree": 6, "disagree": 0}}, "all methods": {"on_each_member's_sign": {"agree": 3, "disagree": 1}, "on_each_pair's_order": {"agree": 5, "disagree": 1}}, "HSE06-D3(BJ) against r²SCAN+rVV10": {"on_each_member's_sign": {"agree": 4, "disagree": 0}, "on_each_pair's_order": {"agree": 6, "disagree": 0}, "mean_difference": 0.15, "mean_absolute_difference_as_percent_of_the_mean_size": 9.3, "mean_absolute_difference_in_changes_between_members_as_percent_of_their_mean_size": 14.5}, "rev-vdW-DF2 against r²SCAN+rVV10": {"on_each_member's_sign": {"agree": 4, "disagree": 0}, "on_each_pair's_order": {"agree": 6, "disagree": 0}, "mean_difference": 0.29, "mean_absolute_difference_as_percent_of_the_mean_size": 18.0, "mean_absolute_difference_in_changes_between_members_as_percent_of_their_mean_size": 6.4}, "RPBE against r²SCAN+rVV10": {"on_each_member's_sign": {"agree": 3, "disagree": 1}, "on_each_pair's_order": {"agree": 5, "disagree": 1}, "mean_difference": 1.18, "mean_absolute_difference_as_percent_of_the_mean_size": 72.9, "mean_absolute_difference_in_changes_between_members_as_percent_of_their_mean_size": 60.4}}}, {"quantity": "the reaction energy, in eV", "methods_and_checks": ["A model of a step in thermal atomic layer etching. Materials and reagents are varied systematically, so this pair needn't be a known or workable etch. A star marks what is bound to the surface. Each gas is the one written molecule, though some would condense or form dimers, as those of Al and Ga do strongly. Plane-wave PAW DFT on slabs in the DFT code, with no zero-point terms. A learned potential proposed the structures, r²SCAN+rVV10 converged them, and any other method is a single point on those. This sort missed our check against the temperatures at which chlorosilanes begin to exchange Cl for F on fluoride powders, which tests only an order. Over 14 cases, the path's highest point over the free reagent in r²SCAN+rVV10 put 16 of 22 like pairs (73%) in the measured order, where the mark was 75% and chance gives 50%. No other reagent or sort of surface was tested. Si(CH₃)₄, which doesn't react, lay above SiCl₄ on 5 of the 5 fluorides that have both values, where the mark was 5 of 6. No single step's measured barrier was found. RPBE has no dispersion term, so can put a state that dispersion binds, as it does a large adsorbed molecule, far too high. The methods' agreement is therefore also counted without it. A search with twice the effort and another seed led DFT to a highest saddle or a product over 0.1 eV lower in 8 of 28 repeated cases (by up to 1.19 eV), and to another sort of outcome in 3. On bare oxides alone, it found a lower one in 4 of 7. "], "members": [{"member": "HCOO", "note": "Cl* + HCOOH → HCOO* + HCl. The surfaces before and after are each in the lowest form that was found with the ligand on that atom, and not the path's own. In that form the metal atom has moved by 3.4 Å, and the value includes that. Any moves count from a rebuilt surface, 0.15 eV below the prepared one in r²SCAN+rVV10, in which the Co atom has moved 2.9 Å and has 4 Cl as neighbours. Its own record lists a doubt.", "r²SCAN+rVV10": -0.05, "rev-vdW-DF2": 0.06, "RPBE": 0.14}, {"member": "Me₂amd", "note": "Cl* + H(Me₂amd) → Me₂amd* + HCl. Me₂amd is N,N'-dimethylacetamidinate. The surfaces before and after are each in the lowest form that was found with the ligand on that atom, and not the path's own. In that form the metal atom has moved by 4.0 Å, and the value includes that. In r²SCAN+rVV10 another spin of the surface lies within 0.3 eV, which the other methods didn't calculate and may prefer. Any moves count from a rebuilt surface, 0.15 eV below the prepared one in r²SCAN+rVV10, in which the Co atom has moved 2.9 Å and has 4 Cl as neighbours.", "r²SCAN+rVV10": -0.35, "rev-vdW-DF2": -0.4, "RPBE": 0.3, "ωB97M-V": -0.49}, {"member": "acac", "note": "Cl* + Hacac → acac* + HCl. acac is acetylacetonate. The surfaces before and after are each in the lowest form that was found with the ligand on that atom, and not the path's own. In that form the metal atom has moved by 1.3 Å, and the value includes that. Any moves count from a rebuilt surface, 0.15 eV below the prepared one in r²SCAN+rVV10, in which the Co atom has moved 2.9 Å and has 4 Cl as neighbours. Its own record lists a doubt.", "r²SCAN+rVV10": -0.63, "rev-vdW-DF2": -0.37, "RPBE": -0.03, "ωB97M-V": -0.85}, {"member": "hfac", "note": "Cl* + Hhfac → hfac* + HCl. hfac is hexafluoroacetylacetonate. The surfaces before and after are each in the lowest form that was found with the ligand on that atom, and not the path's own. In that form the metal atom has moved by 1.4 Å, and the value includes that. Any moves count from a rebuilt surface, 0.15 eV below the prepared one in r²SCAN+rVV10, in which the Co atom has moved 2.9 Å and has 4 Cl as neighbours. Its own record lists a doubt.", "r²SCAN+rVV10": -0.57, "rev-vdW-DF2": -0.28, "RPBE": 0.22, "ωB97M-V": -0.73}], "agreement": {"margin": 0.03, "all methods but RPBE": {"on_each_member's_sign": {"agree": 3, "disagree": 1}, "on_each_pair's_order": {"agree": 4, "disagree": 1, "too_close_to_tell": 1}}, "all methods": {"on_each_member's_sign": {"agree": 0, "disagree": 3, "too_close_to_tell": 1}, "on_each_pair's_order": {"agree": 2, "disagree": 3, "too_close_to_tell": 1}}, "rev-vdW-DF2 against r²SCAN+rVV10": {"on_each_member's_sign": {"agree": 3, "disagree": 1}, "on_each_pair's_order": {"agree": 4, "disagree": 1, "too_close_to_tell": 1}, "mean_difference": 0.152, "mean_absolute_difference_as_percent_of_the_mean_size": 44.4, "mean_absolute_difference_in_changes_between_members_as_percent_of_their_mean_size": 59.7}, "ωB97M-V against r²SCAN+rVV10": {"on_each_member's_sign": {"agree": 3, "disagree": 0}, "on_each_pair's_order": {"agree": 3, "disagree": 0}, "mean_difference": -0.173, "mean_absolute_difference_as_percent_of_the_mean_size": 33.5, "mean_absolute_difference_in_changes_between_members_as_percent_of_their_mean_size": 28.6}, "RPBE against r²SCAN+rVV10": {"on_each_member's_sign": {"agree": 0, "disagree": 3, "too_close_to_tell": 1}, "on_each_pair's_order": {"agree": 4, "disagree": 2}, "mean_difference": 0.557, "mean_absolute_difference_as_percent_of_the_mean_size": 139.4, "mean_absolute_difference_in_changes_between_members_as_percent_of_their_mean_size": 94.4}}}]}